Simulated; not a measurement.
{"subject": "GaAs with Tl on 6.25% of the Ga sites (1.4×10²¹ cm⁻³)", "series": ["Dopants on 6.25% of the Ga sites of GaAs (1.4×10²¹ cm⁻³)", "Tl on Ga in GaAs"], "host": {"name": "GaAs", "space_group": "F-43m", "conventional_vectors_ang": {"a": [5.668, 0.0, 0.0], "b": [0.0, 5.668, 0.0], "c": [0.0, 0.0, 5.668]}, "about": "Its lattice was relaxed beforehand in our DFT code, with r²SCAN.", "conduction_edge_at": "Γ", "valence_edge_at": "Γ"}, "cell": {"about": "One neutral dopant in a periodic cell with the undoped lattice, so the dopants form an ordered array, all of them substitutional, with no pairs, clusters or compensating defects. It doesn't show whether so much can be dissolved, or how much of it would be active in a real sample. In particular, one neutral dopant can't form a negative DX centre by taking another's electron.", "formula": "Ga15As16Tl", "nearest_dopants_apart_ang": 9.8, "vectors_ang": [[-5.668, 5.668, 5.668], [5.668, -5.668, 5.668], [5.668, 5.668, -5.668]]}, "structure": {"method": "r²SCAN in VASP 6.6.1 (our patched build), on a k-mesh of 3×3×3, through Γ, with our own optimiser. PBEsol first relaxed 6 starts with no symmetry in a cell of 64 atoms: the dopant on its site, with its neighbours moved out or in, with a bond broken in either of two ways, and shaken. r²SCAN then relaxed the lowest few there, each with the symmetry that it nearly had, and the best once more with no symmetry and a bond stretched. The lowest, and up to three others that might be lower at this concentration, were then relaxed in this cell. A form with less symmetry is taken only if it's lower by about 0.03 eV. In r²SCAN, a dopant whose valence differs from the replaced atom's began with a moment, and unless one is given lost it, or was lower without it. A hybrid's own relaxation, which wasn't run, might trap a carrier that this leaves free.", "site": "Ga site, beside 4 As", "point_group": "-43m", "keeps_the_site's_symmetry": true, "dopant's_move_ang": 0.0, "bonds_ang": ["As 2.629", "As 2.629", "As 2.629", "As 2.629"], "the_replaced_atom's_bonds_ang": ["As 2.454", "As 2.454", "As 2.454", "As 2.454"], "atoms_near_the_dopant_ang": ["Tl 0.000 0.000 0.000", "As 1.518 -1.518 -1.518", "As -1.518 1.518 -1.518", "As -1.518 -1.518 1.518", "As 1.518 1.518 1.518", "Ga -0.005 -2.863 2.863", "Ga -0.005 2.863 -2.863", "Ga -2.863 -0.005 2.863", "Ga 2.863 2.863 0.005", "Ga 2.863 0.005 2.863", "Ga -2.863 2.863 -0.005", "Ga 0.005 2.863 2.863", "Ga 0.005 -2.863 -2.863", "Ga 2.863 -0.005 -2.863", "Ga 2.863 -2.863 -0.005", "Ga -2.863 0.005 -2.863", "Ga -2.863 -2.863 0.005"]}, "lattice_strain": {"method": "r²SCAN in VASP 6.6.1 (our patched build): the doped cell's stress, less the undoped cell's and corrected for the plane waves' cutoff and the forces left on its atoms, over the host's stiffness. This is the strain that would free the cell, to first order, averaged over the dopant's orientations. It includes the free carriers' own effect. The bands below are at the undoped lattice, and the gap's further change is the undoped host's under this strain, in r²SCAN.", "known_error": "Against measured lattices, for 17 dopants in Si, Ge, diamond, GaAs, GaSb and two oxides, the median error in the strain over the dopants' density was 0.25 Å³, or 9%, with every sign right, which passed our check. In those oxides, Nb's in SrTiO₃ was 1% too large, and Sn's in In₂O₃ 37% too small. It has no layered host.", "mean_linear_strain_percent": 0.627, "linear_strain_over_the_dopants'_density_ang3": 4.57, "gap's_further_change_eV": -0.151}, "bands": {"method": "Each method is a self-consistent run in VASP 6.6.1 (our patched build) on the structure above, with a Gaussian smearing of 0.08 eV and no spin–orbit coupling. Our own script unfolds its orbitals by projecting them on the host's Bloch states. A doped cell's band edge is where most of the weight of the host's edge state has gone, so the dopant's own states may lie in the gap beyond it. Where the dopant splits degenerate states, an edge or valley is the mean of those that fold onto one k-point of the cell. Changes are from the same cell with no dopant, and an edge's own shift is against the mean potential at the cores of the host's atoms beyond the dopant's neighbours. A share on an atom is that of the weight within all the atoms' spheres. Carriers count as free where over half of their orbital (or 35%, if that gives a whole number of them) lies on the host's few states nearest the edge, or nearly all on its nearest dozen, and the edge itself holds some. Two filled orbitals that share one such state evenly count as one. The plane waves reach 430 eV, with the PAW files As_GW, Ga_d_GW and Tl_d_GW. The array folds host states near the conduction edge onto each other, and the dopant's self-consistent potential mixes them. The scattering potential is the root-mean-square matrix element between those that first become nearly level, about 0.41 eV from the edge and 1.11 Å⁻¹ apart, times the cell's volume. Where a second band is nearly level at the same wavevector, the mean includes the element with it too, which may be zero by symmetry. In the Born approximation the rate of scattering between them goes as its square. It isn't a mobility, and says nothing of scattering between other states. It's left out where the dopant mixes them strongly with further levels.", "known_error": "For 11 isovalent dopants in tetrahedral hosts and In₂O₃, HSE06's change of gap, with the lattice free, always had the measured sign, and a median error of 0.02 eV, or 18% (15 to 34% in the meta-GGAs). It missed our check on the differences between one host's dopants. In our tests on F in ZnO and Al in Si, a cutoff of 620 eV with finer grids moved the meta-GGAs' change of gap, Fermi level and mass by at most 1%. For Al in 54 atoms of Si, a finer k-mesh moved HSE06's by 3%, 1% and under 1%. The array's shape matters. For 147 dopants in two shapes of cell, scaled to one concentration, r²SCAN's change of gap differed by a median of 0.012 eV (28% of it), and for one in ten by over 0.04 eV, or more than its own size. ", "HSE06, a screened hybrid": {"k_mesh": "2×2×2, shifted off Γ", "spin": "It was run without spin.", "outcome": "It gives no free carriers.", "undoped_gap_eV": 1.3, "gap_change_eV": -0.078, "conduction_edge": {"shift_eV": -0.018, "weight_kept_percent": 100, "on_the_dopant_percent": 4.0}, "valence_edge": {"shift_eV": 0.059, "weight_kept_percent": 96, "on_the_dopant_percent": 2.9}, "gap_between_the_cell's_filled_and_empty_bands_at_the_k_points_run_eV": 1.223, "next_valleys": [{"band": "conduction", "at": "L", "from_the_edge_when_undoped_eV": 0.414, "change_eV": 0.005}], "conduction_band_at_the_level_that_one_electron_for_each_dopant_would_reach": {"slope_over_the_undoped_band's": 1.0, "at_each_pair_of_k_points": [1.01, 1.0, 1.0, 1.0], "with_only_the_seven_nearest_put_down_to_the_array": 0.99, "with_the_array's_own_slowing": 0.98, "weight_kept_percent": 96, "on_the_dopant_percent": 7.1, "mostly_in_its_shell": "s", "on_the_replaced_atom_when_undoped_percent": 3.9}, "scattering_potential_for_electrons_eV_ang3": 23.0}, "r²SCAN, a meta-GGA": {"k_mesh": "6×6×6, shifted off Γ", "spin": "It was run without spin.", "outcome": "It gives no free carriers.", "gap_change_eV": -0.075, "conduction_edge": {"shift_eV": -0.016, "weight_kept_percent": 100, "on_the_dopant_percent": 3.9}, "valence_edge": {"shift_eV": 0.059, "weight_kept_percent": 96, "on_the_dopant_percent": 2.8}, "gap_between_the_cell's_filled_and_empty_bands_at_the_k_points_run_eV": 0.849, "next_valleys": [{"band": "conduction", "at": "L", "from_the_edge_when_undoped_eV": 0.411, "change_eV": 0.004}], "conduction_band_at_the_level_that_one_electron_for_each_dopant_would_reach": {"slope_over_the_undoped_band's": 1.0, "at_each_pair_of_k_points": [1.01, 1.0, 1.0, 1.0], "with_only_the_seven_nearest_put_down_to_the_array": 0.99, "with_the_array's_own_slowing": 0.97, "weight_kept_percent": 95, "on_the_dopant_percent": 7.3, "mostly_in_its_shell": "s", "on_the_replaced_atom_when_undoped_percent": 3.9}, "scattering_potential_for_electrons_eV_ang3": 21.0}, "TASK, a meta-GGA made for band gaps": {"k_mesh": "6×6×6, shifted off Γ", "spin": "It was run without spin.", "outcome": "It gives no free carriers.", "gap_change_eV": -0.107, "conduction_edge": {"shift_eV": -0.035, "weight_kept_percent": 99, "on_the_dopant_percent": 5.9}, "valence_edge": {"shift_eV": 0.072, "weight_kept_percent": 96, "on_the_dopant_percent": 2.8}, "gap_between_the_cell's_filled_and_empty_bands_at_the_k_points_run_eV": 1.43, "next_valleys": [{"band": "conduction", "at": "L", "from_the_edge_when_undoped_eV": 0.34, "change_eV": 0.005}], "conduction_band_at_the_level_that_one_electron_for_each_dopant_would_reach": {"slope_over_the_undoped_band's": 0.99, "at_each_pair_of_k_points": [0.99, 0.99, 0.99, 0.99], "with_only_the_seven_nearest_put_down_to_the_array": 0.95, "with_the_array's_own_slowing": 0.89, "weight_kept_percent": 82, "on_the_dopant_percent": 15.0, "mostly_in_its_shell": "s", "on_the_replaced_atom_when_undoped_percent": 3.9}, "scattering_potential_for_electrons_eV_ang3": 43.0}, "LAK, a meta-GGA made for gaps and bonding": {"k_mesh": "6×6×6, shifted off Γ", "spin": "It was run without spin.", "outcome": "It gives no free carriers.", "gap_change_eV": -0.105, "conduction_edge": {"shift_eV": -0.033, "weight_kept_percent": 99, "on_the_dopant_percent": 4.9}, "valence_edge": {"shift_eV": 0.071, "weight_kept_percent": 96, "on_the_dopant_percent": 3.2}, "gap_between_the_cell's_filled_and_empty_bands_at_the_k_points_run_eV": 1.299, "next_valleys": [{"band": "conduction", "at": "L", "from_the_edge_when_undoped_eV": 0.276, "change_eV": 0.011}], "conduction_band_at_the_level_that_one_electron_for_each_dopant_would_reach": {"slope_over_the_undoped_band's": 1.0, "at_each_pair_of_k_points": [1.01, 1.0, 1.0, 1.0], "with_only_the_seven_nearest_put_down_to_the_array": 0.98, "with_the_array's_own_slowing": 0.95, "weight_kept_percent": 93, "on_the_dopant_percent": 9.1, "mostly_in_its_shell": "s", "on_the_replaced_atom_when_undoped_percent": 3.9}, "scattering_potential_for_electrons_eV_ang3": 28.0}, "agreement": "The methods agree on the number of free carriers. At the undoped lattice the gap narrows in HSE06, r²SCAN, TASK and LAK."}, "run_times": ["PBEsol relaxation of a doped cell in VASP, 6 runs (64 atoms): 184 to 625 s each on 8 vCPUs (AMD EPYC, Intel Xeon).", "r²SCAN relaxation of a doped cell in VASP, 2 runs (64 atoms): 897 to 4,105 s each on 32 vCPUs (AMD EPYC, Intel Xeon).", "r²SCAN relaxation of a doped cell in VASP (32 atoms): 678 s on 8 vCPUs (Intel Xeon).", "r²SCAN stress of the doped cell in VASP (32 atoms): 668 s on 16 vCPUs (Intel Xeon).", "r²SCAN stress of the undoped cell in VASP (32 atoms): 564 s on 16 vCPUs (Intel Xeon).", "r²SCAN bands of the doped cell in VASP (32 atoms): 755 s on 16 vCPUs (AMD EPYC).", "r²SCAN bands of the undoped cell in VASP (32 atoms): 612 s on 16 vCPUs (AMD EPYC).", "TASK bands of the doped cell in VASP (32 atoms): 483 s on 16 vCPUs (Intel Xeon).", "TASK bands of the undoped cell in VASP (32 atoms): 593 s on 16 vCPUs (AMD EPYC).", "LAK bands of the doped cell in VASP (32 atoms): 723 s on 16 vCPUs (AMD EPYC).", "LAK bands of the undoped cell in VASP (32 atoms): 510 s on 16 vCPUs (Intel Xeon).", "HSE06 bands of the doped cell in VASP (32 atoms): 1,493 s on 32 vCPUs (AMD EPYC).", "HSE06 bands of the undoped cell in VASP (32 atoms): 886 s on 32 vCPUs (AMD EPYC)."]}